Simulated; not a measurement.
{"film": "Mo", "face": "Mo(111)", "precursor": "MoO2I2", "co_reactants": ["H2"], "about": "A calculated cycle of thermal atomic layer deposition (ALD), in growth on one face of the film itself, so it says nothing of nucleation on another material. Its values are calculated, and use a measurement only where they say so. The precursor and the process may never have been tried, and volatility wasn't calculated. * marks an adsorbed species, (g) a gas and (s) a solid. Formulas show which atoms are joined, and no multiple bonds.", "caveat": "In rev-vdW-DF2's tests of this slab with Cl, CO and an adatom, a finer k-mesh than the energies' moved an energy of adsorption by up to 0.03 eV (1.5%), a wider cell (where the site was the same) by 0.010 eV (0.6%), and more held layers by 0.06 eV (3.7%), where the percentages are of those energies' mean size.", "series": ["Thermal ALD on Mo(111) with H2, in which the metal's precursor changes", "Thermal ALD on Mo(111) from MoO2I2, in which the co-reactant changes", "Thermal ALD from MoO2I2 and H2, in which the film or its face changes"], "conditions": "MoO2I2 at 10 Pa for 2 s, then H2 at 100 Pa for 10 s, each followed by 5 s in vacuum.", "method": {"slab": "The slab was cut from the crystal at rev-vdW-DF2's lattice (a = 3.149 Å), and is 9.7 Å thick, with its lowest 50% of atoms held. In rev-vdW-DF2 its surface energy is 8% above that of the lowest face that was tried, (110).", "dft": "Plane-wave PAW DFT in our DFT code. Each adsorbed fragment and each step was calculated alone on a slab about 11 to 14 Å wide. Learned potentials proposed poses and paths, and rev-vdW-DF2 gave the structures and the adsorbates' harmonic vibrations. r²SCAN+rVV10, optB88-vdW and RPBE are single points on those. optB88-vdW is close kin to rev-vdW-DF2, so their agreement shows little. RPBE has no dispersion, and can leave a molecule unbound on those structures, which acts as a false barrier to its landing, so its kinetics means little for bulky precursors.", "network": "The steps were listed by rule: the loss of each ligand, the scissions of small fragments, chosen transfers of H and of ligands, and the ways to volatile products. A step outside that list may be faster. A metal complex or silane that any of our cycles doses is taken only in the pose in which it lands, even where a step makes it on the face. Some have a form that is lower by 0.2 to about 2 eV, so such a step can be far too slow.", "rates": "Harmonic transition-state theory, on the adsorbates' own modes less a saddle's lowest, with those under 50 cm⁻¹ raised to that, and ideal gases with their full entropy. There's no tunnelling, and equivalent paths count once. Diffusion and a molecule's landing in its adsorbed state are assumed to have no barrier. An atom joins or leaves a solid, with no barrier, as a bare adatom. On a flat face a lone one usually lies well above the solid, so the last ligand may leave more easily at a real step or island. A metal atom can also do so with one of the face's O, as at a kink, and in a further run with one halogen. Either can give etching, which may or may not be real. Where DFT's layers of a compound film's own elements, or of Al or Zn, gather into islands, atoms also pass straight between those and the solids, which can speed etching as well as growth, though a step's values are a lone adatom's. Other atoms first have to leave theirs.", "simulation": "Our own mean-field rate equations, with 15 sites a nm² and nothing fitted to measurements, ran from the clean face for up to 100 cycles. Residues can go on building up for thousands, so even a growth that isn't marked as still changing may later fall, or stop. By-products never return, one with a metal, Si or B but no C or H leaves no faster than its vapour pressure in that functional allows (where it isn't also a reactant, and the calculated solids and 100 Pa of O2 can make it up; RPBE's is often many powers of ten above the others', and can give false etching), and the face keeps its structure. In a cycle, residues stay on top and block the face, and a solid that their chemical potentials favour is only noted. The precursor was also run by itself, on the steps that all its cycles on this face share, and once more with its metal's carbides, nitrides, oxides and phosphides free to grow and one atomic layer of the film within reach. Any carbon of its own can also become graphite, with no barrier, in a third such run, and in no other. In those three its own O, and its N except on a nitride, are crowded as its other fragments are. No other solid has a surface of its own, so the model can miss the growth of an oxide that ends a real window. The cycles ended sooner only where they repeated exactly, or were very slow to integrate. Any others are marked as still changing if their deposit varied by over 5% plus 0.005 atoms a nm² in the last 30, unless they swing. A swing's mean can depend on the time steps. Bare foreign adatoms that are under 1e-20 a site name no solid, unless the face also holds islands of them, or bare carbon chains. A gas whose solids weren't calculated is assumed to have another halide's vapour pressure: MoOI4 takes MoOBr4's. In rev-vdW-DF2 at 300 °C, 37 pairs of one metal's like chlorides, bromides and iodides, of which at least one was under 100 Pa, differed by a mean 0.8 powers of ten (6% of the free energy of vaporisation), and Mo's and Rh's fluorides by up to 4.", "crowding": "A fragment's binding weakens as in DFT's layers of it, or of one with the same two or more atoms other than H, and steeply beyond the densest, which a small cell can make too sharp for a large ligand. Any other, and NH3, is raised by the layer's spreading pressure times its van der Waals footprint, and if it's volatile by at most its binding. Any attraction in DFT's layers is left out, unless single atoms gather into islands. A gas with a calculated vapour pressure counts as volatile above 1e-4 Pa, a sharp switch that can itself start or stop the growth. Only this cycle's own layers lend their curves, so another cycle on this face may crowd the same fragment differently. A molecule that may lie on top of the layer takes almost no room, so one that evaporates slowly can pile up past a layer. A metal complex's saddle is raised as its reactants are, and any other by the mean of its two sides. There are no hydrogen bonds between unlike species, so NH3 and H2O are hindered too much. In 5678 of our rev-vdW-DF2 calculations of a fragment or a saddle in a layer of another, made after this rule was chosen, the mean rise was 0.52 eV, and 0.80 eV by this rule, whose mean error was 0.50 eV (77% of the rises' mean size). 40% of those layers were of O, CO, Cl or F, and 75% on pure metals. A full layer can jam, since a step's products need their whole size in it, which can give a false lack of growth. Growth can be very sensitive to those sizes: making one residue 7% smaller cut one cycle's a hundredfold, and giving fragments that differ only in H their own sizes, in place of one, moved some onsets by over 200 K, in several functionals alike. The model also assumes that H crowds only H, that bare metal atoms crowd only each other, that a co-reactant's own O, N, halogen, Si, B, Al or Zn species crowd only each other (but for O beside a halide or oxide precursor), and that all the rest crowd each other. In DFT's layers those groups do crowd each other. The assumption stands in for a real layer's defects and for reactions on top of it, so the groups' amounts can add up to more than a real face holds. One further run has a single group. MoO and MoOH take MoO2's curve, scaled by their footprints."}, "checks_against_measurements": ["This model missed our pass mark against published processes (70% of each outcome right, and temperatures within 50 K, better than guessing their median and 75% in order). So did an earlier version, whose cases guided its changes. It ran at its own doses, on flat faces, and is fitted to no case, but wasn't built blind to any. Growth counted, self-limited or not, at any temperature that the paper tried, unless one foreign solid stayed favoured. The figures are rev-vdW-DF2's. Its new cases are too few for a pass. Of 6 processes that grew the metal, it grew it in 3, but all of those are just old cases with one more dose. In 6 that grew an oxide or a nitride, it grew no metal, but nothing else either. For 7 precursors, its temperatures of decomposition were a mean 219 K from the published ones (42% of the absolute temperature; +162 K with its sign), or 120 K (23%; +40 K) if their carbon can become graphite, against 85 K for guessing their median. Many of the published ones are only upper bounds, and one is disputed. On the old cases, which are no test of the changes, it grew the metal in 19 of the 24 that did (RPBE in 4, and rev-vdW-DF2 in 2 if every adsorbate crowds every other), and wrongly in 3 of the 11 that didn't. It was off by 78 K (16%; +58 K) in 18 lowest reported temperatures of growth, against 47 K for guessing, and by 267 K (50%; +255 K) in 8 of decomposition, or 126 K (24%; +37 K) with graphite, against 86 K. Temperatures outside 50 to 650 °C count as those ends, and without graphite 9 of the 15 precursors didn't decompose below 650 °C. Most of the processes that grew the metal burn the ligands of Ru, Rh or Ir, and none confirms the model's growth from a chloride, or of a silicide or an aluminide.", "The model also missed our pass mark on published processes for Co, Cu, Ni, Pt, W and four nitrides, with no silicide or aluminide among them. They were listed beforehand, but the model was then changed after runs on closely related cycles, and a few weren't calculated. In rev-vdW-DF2 it grew the metal in 13 of 15 that did (7 if every adsorbate crowds every other, and 4 in RPBE), though two of those were only a Cu precursor's own decomposition. The count stayed at 13 until more of nitrogen's steps were added, which made it 14, but that came after these results had been seen, so the gain is no test. It grew the metal in just 2 of 12 more that had been set aside as poorer tests. It grew a conducting nitride in 2 of 10 that did, and only from 450 °C. Of 28 that gave an oxide, another nitride or nothing, it wrongly grew the conductor in 11 (4 with that crowding), and nothing in 14. With O₂ or O₃ as the only co-reactant, all 12 processes of Co, Cu, Ni and W really gave oxides, but it gave the metal in 7. It was off by a mean 122 K (23% of the absolute temperature; +89 K with its sign) in 11 lowest reported temperatures of growth, most of all on the nitrides, against 79 K for guessing their median. In 11 temperatures of decomposition, many only bounds and none on Cu or Ni, it was off by 264 K (51%; +264 K), or 135 K (26%; +84 K) with graphite, against 66 K. Those figures count as 650 °C the 2 that didn't grow below that, and the 7 that didn't decompose (1 with graphite).", "Against the tabulated enthalpies of 26 whole reactions of 12 precursors (halides, carbonyls and RuO₄), for each molecule of precursor, the mean absolute error was 1.57 eV (47% of the mean size) in rev-vdW-DF2, 1.59 (47%) in r²SCAN+rVV10, 1.94 (57%) in optB88-vdW and 1.76 (52%) in RPBE. Every one was too far uphill in every method, so the methods' spread doesn't show this error. VASP repeated three of them in all but RPBE, and was a further 0.05 to 0.36 eV uphill (2% to 13% of the error). In rev-vdW-DF2, 93 differences between them of over 0.3 eV (5.1 on average) were 15% off, and 95% had the right sign. So rev-vdW-DF2 missed our pass mark (0.5 eV and 15%). For 3 that burn two precursors' ligands, the mean absolute error was 5.53 eV (8.9% of the mean size) in rev-vdW-DF2, 4.46 (7.1%) in r²SCAN+rVV10, 5.67 (9.1%) in optB88-vdW and 4.88 (7.8%) in RPBE. So rev-vdW-DF2 missed our pass mark (the same).", "Against 15 barriers of small molecules on Ru, Rh, Ir and NiAl, derived from measurements (three are those of functionals that match molecular beams, one of them RPBE), the mean absolute error was 0.41 eV (46% of the mean size) in rev-vdW-DF2, 0.50 (55%) in r²SCAN+rVV10, 0.35 (39%) in optB88-vdW and 0.16 (18%) in RPBE. On average rev-vdW-DF2 put the 7 from the gas 0.56 eV (77%) too low, the 5 splittings on the surface 0.29 eV (31%) too low and the 3 recombinations 0.28 eV (22%) too high. In rev-vdW-DF2, 29 differences between them of over 0.2 eV (0.87 on average) were 58% off, and 86% had the right sign. So rev-vdW-DF2 missed our pass mark (0.2 eV and 25%, with differences under 50% off and 85% right in sign). RPBE met it. Trends between faces are barely tested. No measured case had a halogen, a precursor or a large ligand, or was on Mo or a silicide.", "Against 9 binding energies of H, O and small molecules on Ru, Rh and Ir, derived from measurements, the mean absolute error was 0.33 eV (29% of the mean size) in rev-vdW-DF2, 0.49 (43%) in r²SCAN+rVV10, 0.33 (29%) in optB88-vdW and 0.29 (25%) in RPBE. In rev-vdW-DF2, all of them were too strong. RPBE's error is mostly that of NH₃ and two alkanes, which it binds too weakly or not at all. In rev-vdW-DF2, 7 differences between them of over 0.2 eV (0.61 on average) were 25% off, and 100% had the right sign. So rev-vdW-DF2 missed our pass mark (0.2 eV and 25%, with differences under 50% off and 85% right in sign). Trends between faces are barely tested. No measured case had a halogen, a precursor or a large ligand, or was on Mo or a compound."], "this_network": {"fragments": 26, "steps": {"with a saddle": 30, "with no saddle on their lowest proposed path": 3, "with an estimated top": 1, "dropped, since a fragment of theirs falls apart by itself": 7, "left out for want of a value": 1}, "layers": 6, "left_out": ["H2* + I* → HI* + H*"]}, "how_steps_are_given": "Each functional's list is the reaction energy and the barrier (electronic, in eV), and log10 of the rate constant per second at 200, 300 and 400 °C. All are for the bare face, and count from reactants that lie apart, so crowding changes them. A rate is the constant times each reactant's coverage, and a landing's is for one site at its dose's pressure. The bonds and the prefactor are rev-vdW-DF2's, and the prefactor goes with the electronic barrier at 300 °C. The lists of fastest steps rank only scissions, chosen transfers and desorption, and not additions or most other reverse steps, which may be faster.", "cycle": {"simulation": "rev-vdW-DF2's at 325 °C", "outcome": "self-limited growth, with solid MoO2 favoured; the precursor by itself deposits more if its residues can form MoO2", "its last cycle's balance for each Mo atom, to two figures, without traces but with side reactions, which an endless supply of gas can make huge": "MoO2I2(g) + 2 H2(g) → Mo(s) + I2(g) + 2 H2O(g)", "doubt": "For its gases to leave at 325 °C, the model's crowding has to weaken their binding: I2's by at least 3.3 eV. On a real face they may stay, or react in another way.", "route": "One closed route along that cycle's net flows, for one unit of Mo. Others run beside it, so its net reaction needn't be the balance.", "net": {"reaction": "MoO2I2(g) + 2 H2(g) → Mo(s) + I2(g) + 2 H2O(g)", "electronic energy, and free energy at 200, 300 and 400 °C with each gas at 1 bar, in eV": {"rev-vdW-DF2": [0.59, 0.87, 0.86, 0.85], "r²SCAN+rVV10": [0.51, 0.79, 0.77, 0.77], "optB88-vdW": [0.87, 1.15, 1.13, 1.13], "RPBE": [0.9, 1.18, 1.17, 1.16]}, "agreement": "The functionals agree on the sign at 300 °C, where they differ by up to 0.40 eV, or 41% of its mean size.", "by_other_methods": {"about": "Enthalpy at 298 K, partly from measurement. The gases and the solid's free atoms are in each method, in Gaussians, with rev-vdW-DF2's vibrations. The atoms condense by their elements' measured enthalpies of sublimation (CRC Handbook, 2000), and a compound forms from its elements in rev-vdW-DF2. It has no spin–orbit coupling, whose lowering of a heavy atom would put deposition further downhill. No rate or simulation uses it. Against the tabulated enthalpies of 12 reductions of gaseous halides and oxides by H₂, the mean absolute error was 0.46 eV (20% of the mean size) in ωB97M-V, 0.55 (23%) in ωB97M(2) and 0.35 (15%) in CCSD(T). So ωB97M-V missed our pass mark (0.5 eV and 15%). On the 26 reactions by which the slabs' methods were checked, the mean absolute error was 0.72 eV (21% of the mean size) in ωB97M-V, 0.85 (25%) in ωB97M(2) and 0.32 (9.4%) in CCSD(T). On the 3 that burn ligands, the mean absolute error was 1.68 eV (2.7% of the mean size) in ωB97M-V, 1.68 (2.7%) in ωB97M(2) and 0.32 (2.1%) in CCSD(T) (on the 1 that gave a value). No scored case had Rh or Ir.", "enthalpy_at_25_°C_eV": {"CCSD(T)": -0.32, "ωB97M-V": -1.05, "ωB97M(2)": 0.18}}}, "doses": [{"dose": "MoO2I2", "sum": "MoO2I2(g) → MoO2* + I2(g)", "steps": [{"step": "MoO2I2(g) → MoO2I2*", "rev-vdW-DF2": [-7.29, 0.0, 3.6, 3.6, 3.5], "r²SCAN+rVV10": [-8.03, 0.0, 3.6, 3.6, 3.5], "optB88-vdW": [-7.18, 0.0, 3.6, 3.6, 3.5], "RPBE": [-5.27, 0.0, 3.6, 3.6, 3.5]}, {"step": "MoO2I2* → MoO2I* + I*", "rev-vdW-DF2": [-0.15, 0.49, 7.0, 7.9, 8.6], "r²SCAN+rVV10": [-0.19, 0.58, 6.1, 7.1, 7.9], "optB88-vdW": [-0.16, 0.53, 6.6, 7.6, 8.3], "RPBE": [-0.24, 0.5, 6.9, 7.8, 8.5], "bonds_at_the_saddle": "Mo–I 4.34 Å", "log10_prefactor": 12.2}, {"step": "MoO2I* → MoO2* + I*", "note": "Its lowest proposed path had no saddle. Any further barrier is the height of a pose on that path over the lowest one.", "rev-vdW-DF2": [-0.42, 0.0, 13.0, 13.1, 13.1], "r²SCAN+rVV10": [-0.47, 0.0, 13.0, 13.1, 13.1], "optB88-vdW": [-0.42, 0.0, 13.0, 13.1, 13.1], "RPBE": [-0.37, 0.0, 13.0, 13.1, 13.1], "log10_prefactor": 13.1}, {"step": "2 I* → I2(g)", "note": "No minimum was found for I2*, whose pieces stand for it.", "rev-vdW-DF2": [5.34, 5.34, -40.7, -31.0, -24.1], "r²SCAN+rVV10": [5.93, 5.93, -47.1, -36.2, -28.6], "optB88-vdW": [5.34, 5.34, -40.8, -31.0, -24.2], "RPBE": [4.43, 4.43, -31.1, -23.0, -17.4], "log10_prefactor": 15.9}]}, {"dose": "H2", "sum": "MoO2* + 2 H2(g) → Mo(s) + 2 H2O(g)", "steps": [{"step": "MoO2* → MoO* + O*", "rev-vdW-DF2": [0.47, 1.13, 1.3, 3.4, 4.8], "r²SCAN+rVV10": [0.54, 1.25, 0.0, 2.3, 3.9], "optB88-vdW": [0.49, 1.12, 1.4, 3.5, 4.9], "RPBE": [0.42, 0.93, 3.4, 5.1, 6.3], "bonds_at_the_saddle": "Mo–O 2.90 Å", "log10_prefactor": 13.3}, {"step": "H2(g) → H2*", "times": "2", "rev-vdW-DF2": [-0.22, 0.0, 5.8, 5.7, 5.7], "r²SCAN+rVV10": [-0.3, 0.0, 5.8, 5.7, 5.7], "optB88-vdW": [-0.19, 0.0, 5.8, 5.7, 5.6], "RPBE": [-0.03, 0.0, 4.2, 4.3, 4.4]}, {"step": "MoO* → Mo(s) + O*, as at a kink, with no saddle by assumption", "reaction_energy_eV": {"rev-vdW-DF2": -0.01, "r²SCAN+rVV10": -0.02, "optB88-vdW": 0.01, "RPBE": 0.3}}, {"step": "H2* + O* → OH* + H*", "times": "2", "rev-vdW-DF2": [-0.28, 0.48, 7.8, 8.6, 9.2], "r²SCAN+rVV10": [-0.41, 0.49, 7.7, 8.5, 9.1], "optB88-vdW": [-0.3, 0.46, 8.1, 8.8, 9.4], "RPBE": [-0.5, 0.29, 9.8, 10.3, 10.6], "bonds_at_the_saddle": "H–H 0.98 Å, H–O 1.30 Å", "log10_prefactor": 12.8}, {"step": "2 OH* → H2O* + O*", "times": "2", "rev-vdW-DF2": [0.44, 0.44, 8.8, 9.7, 10.4], "r²SCAN+rVV10": [0.56, 0.56, 7.6, 8.7, 9.5], "optB88-vdW": [0.51, 0.51, 8.1, 9.1, 9.9], "RPBE": [0.54, 0.54, 7.8, 8.9, 9.7], "bonds_at_the_saddle": "O–H 1.13 Å, H–O 1.32 Å", "log10_prefactor": 13.6}, {"step": "H2O* → H2O(g)", "times": "2", "rev-vdW-DF2": [0.77, 0.77, 7.4, 8.6, 9.5], "r²SCAN+rVV10": [0.89, 0.89, 6.1, 7.6, 8.6], "optB88-vdW": [0.77, 0.77, 7.4, 8.7, 9.5], "RPBE": [0.41, 0.41, 11.2, 11.8, 12.2], "log10_prefactor": 15.4}, {"step": "H* + O* → OH*", "times": "2", "rev-vdW-DF2": [0.62, 1.49, -1.9, 0.8, 2.7], "r²SCAN+rVV10": [0.64, 1.62, -3.3, -0.3, 1.7], "optB88-vdW": [0.6, 1.54, -2.4, 0.4, 2.3], "RPBE": [0.4, 1.41, -1.1, 1.5, 3.3], "bonds_at_the_saddle": "O–H 1.35 Å", "log10_prefactor": 13.9}]}]}, "competing_reactions": {"fastest_steps_of_each_reactant_and_ligand": {"MoO2I2*": [{"step": "MoO2I2* → MoO2* + 2 I*, with no saddle by assumption", "note": "Many starts of MoO2I2* fell apart as they relaxed on the learned potential PET-MAD, so the simulation lets it split and rejoin with no saddle, beside any path that has one. DFT didn't test that.", "reaction_energy_eV": {"rev-vdW-DF2": -0.57, "r²SCAN+rVV10": -0.66, "optB88-vdW": -0.58, "RPBE": -0.61}}, {"step": "MoO2I2* → MoO2I* + I*", "values": "as above"}, {"step": "MoO2I2* → MoOI2* + O*", "rev-vdW-DF2": [0.14, 0.62, 6.5, 7.7, 8.5], "r²SCAN+rVV10": [0.14, 0.7, 5.6, 6.9, 7.9], "optB88-vdW": [0.2, 0.64, 6.3, 7.5, 8.3], "RPBE": [0.33, 0.5, 7.8, 8.7, 9.4], "bonds_at_the_saddle": "Mo–O 2.89 Å", "log10_prefactor": 13.1}, {"step": "MoO2I2* → MoO2I2(g)", "rev-vdW-DF2": [7.29, 7.29, -58.4, -45.0, -35.6], "r²SCAN+rVV10": [8.03, 8.03, -66.3, -51.6, -41.2], "optB88-vdW": [7.18, 7.18, -57.2, -44.1, -34.8], "RPBE": [5.27, 5.27, -36.9, -27.3, -20.5], "log10_prefactor": 19.1}], "H2*": [{"step": "H2* → H2(g)", "rev-vdW-DF2": [0.22, 0.22, 12.4, 12.7, 12.9], "r²SCAN+rVV10": [0.3, 0.3, 11.6, 12.0, 12.3], "optB88-vdW": [0.19, 0.19, 12.8, 13.0, 13.1], "RPBE": [0.03, 0.03, 13.0, 13.1, 13.1], "log10_prefactor": 14.7}, {"step": "H2* → 2 H*", "rev-vdW-DF2": [-0.9, 0.1, 12.6, 12.6, 12.7], "r²SCAN+rVV10": [-1.05, 0.07, 12.9, 12.9, 12.9], "optB88-vdW": [-0.91, 0.12, 12.4, 12.5, 12.5], "RPBE": [-0.9, 0.1, 12.6, 12.6, 12.7], "bonds_at_the_saddle": "H–H 1.21 Å", "log10_prefactor": 13.5}, {"step": "H2* + O* → OH* + H*", "values": "as above"}]}, "the_precursor_alone": {"about": "One dose and purge of the precursor on the clean face at 400 °C, in rev-vdW-DF2's simulation.", "gases_given_off_less_taken_up_per_nm2": {"MoO2I2(g)": -9.2, "I2(g)": 9.1, "I(g)": 0.12}, "left_on_each_nm2": {"MoO2*": 6.5, "O*": 3.6, "Mo*": 0.97, "MoO3*": 0.62}, "doubt": "For its gases to leave at 400 °C, the model's crowding has to weaken their binding: I2's by at least 3.1 eV. On a real face they may stay, or react in another way.", "one_of_its_routes": "MoO2I2(g) → MoO2* + I2(g)", "steps": [{"step": "MoO2I2(g) → MoO2I2*", "values": "as above"}, {"step": "MoO2I2* → MoO2I* + I*", "values": "as above"}, {"step": "MoO2I* → MoO2* + I*", "values": "as above"}, {"step": "2 I* → I2(g)", "values": "as above"}]}, "by_thermodynamics": {"about": "Each reactant's most favourable overall reaction by itself or with the film, whatever its rate, among the calculated solids and this network's gases, by rev-vdW-DF2's free energy at 300 °C.", "MoO2I2": {"reaction": "Mo(s) + MoO2I2(g) → MoI2(s) + MoO2(s)", "electronic energy, and free energy at 200, 300 and 400 °C with each gas at 1 bar, in eV": {"rev-vdW-DF2": [-2.69, -1.48, -1.24, -1.01], "r²SCAN+rVV10": [-3.13, -1.92, -1.68, -1.45], "optB88-vdW": [-2.95, -1.74, -1.5, -1.27], "RPBE": [-0.73, 0.47, 0.71, 0.95]}, "agreement": "The functionals disagree on the sign at 300 °C, where they differ by up to 2.39 eV, or 186% of its mean size."}, "H2": "none"}, "decomposition_in_the_gas": {"method": "Single points in Gaussian bases in our DFT code, on PBE0-D3(BJ) structures, for the single steps that a search with the learned potential OrbMol-v2 found likeliest. Saddles have transition-state theory's rates, and bonds that break without one a ceiling, from rejoining at every collision. The rates are for 10 Pa of the vapour in 100 Pa of N2, and are forward ones alone, so less is lost where the products rejoin. Surfaces, chains and routes of several steps aren't counted, and can be far faster. Against 5 measured rates of silanes' and aluminium alkyls' eliminations at high pressure, the rates were off by a mean factor of 18.1 in ωB97M-V, 19.8 in PBE0-D3(BJ) and 86.0 in r²SCAN-D4. As free-energy barriers, in ωB97M-V, 8 differences between them of over 0.2 eV (0.68 on average) were 29% off, and 100% had the right sign. So ωB97M-V missed our pass mark (tenfold, with differences under 50% off and 85% right in sign). No transition metal's rate was checked, nor the slowing at low pressure. These rates aren't in the simulation.", "MoO2I2": {"fastest_at_400_°C": "MoO2I2 → MoO2I + I", "log10 of a ceiling on the calculated channels' forward rate per second at 200, 300 and 400 °C": {"ωB97M-V": [-12.8, -8.4, -5.3], "PBE0-D3(BJ)": [-15.4, -10.5, -7.0], "r²SCAN-D4": [-16.6, -11.4, -7.8], "ωB97M(2)": [-16.1, -11.0, -7.5], "CCSD(T)": [-15.3, -10.3, -6.9]}}, "H2": {"fastest_at_400_°C": "H2 → 2 H", "log10 of a ceiling on the calculated channels' forward rate per second at 200, 300 and 400 °C": {"ωB97M-V": [-39.8, -31.6, -25.8], "PBE0-D3(BJ)": [-38.0, -30.1, -24.5], "r²SCAN-D4": [-39.4, -31.3, -25.6], "ωB97M(2)": [-39.8, -31.6, -25.8], "CCSD(T)": [-40.2, -31.9, -26.1]}}}}, "simulated_growth": {"about": "Simulated every 25 °C. Growth is the metal's atoms a nm² in the last cycle, and counts from 0.15. It's unlimited, as in chemical vapour deposition, if it's over 30 or if a dose of the precursor by itself still deposits over a quarter as much after 200 to 1,900 s of it, on the shared steps, which lack any traps or routes that this cycle's add. That deposit may then still be changing, by tenfold or more. What one reactant deposits otherwise is named at about that share, and etching is a net loss of the metal. Such rates assume an endless supply of gas. Self-limited growth needn't be saturated, since the cycle may clear the residues that stop a reactant by itself. A window is where growth is self-limited, the metal's share of the deposit is within 9 at.% of the film's, the precursor doesn't go on depositing with its residues, and no foreign solid is named. One is named only if it's favoured at the end of every dose (in unlimited growth, of the precursor's), among the elements and the incomplete set of compounds, nearly all binary, that were calculated. The face also has to hold over one atom a nm² of each of its foreign elements, even if only in whole ligands, so a solid may be favoured within a window too. Of several, the one that gains most for each of its atoms is named, though another may be more stable. All four functionals put every checked deposition from a halide, a carbonyl or RuO4 too far uphill, by about half of its enthalpy's mean size, so a lack of growth, or etching, may be false even where they agree.", "doubt": "MoO2I or MoO3 leaves as fast as its vapour pressure in the model allows at 500 to 550 and 650 °C in rev-vdW-DF2; 550 °C in r²SCAN+rVV10; 525 to 650 °C in optB88-vdW. That rate is an upper bound, and the pressure can be several powers of ten off, so any etching, onset or end of growth there is unsure. In rev-vdW-DF2 MoO2I2's dose is over 10,000 times its vapour pressure at 50 to 75 °C, so it would probably just condense there. The model doesn't let it, so any growth there may be false. In rev-vdW-DF2 at 325 to 650 °C the cycles leave over 1.5 units of adsorbed oxide on each nm². Its crowding is from DFT's layers, which from 5 or 6 units a nm² are two storeys of linked oxide, so a real face may go on oxidising. Those curves are unsure among O*, and any oxyhalides keep their footprints. ", "rev-vdW-DF2": {"outcomes": {"50 to 225 °C": "no growth of Mo, with solid MoO2 favoured", "250 to 350 °C": "self-limited growth, with solid MoO2 favoured; the precursor by itself deposits more if its residues can form MoO2", "375 to 650 °C": "self-limited growth; the precursor by itself deposits more if its residues can form MoO2"}, "°C": [100, 150, 200, 250, 300, 350, 400], "Mo in a cycle": [0, 0, 0, 0.36, 0.98, 1.9, 4.3], "Mo from the precursor alone": [0, 0, 0.01, 0, 0, 0, 0], "the same if its residues can form solids": [0, 0, 0.016, 0.87, 4.8, 34, 220], "at_225_°C_where_the_cycles_give_no_growth": {"left_on_each_nm2": {"MoO2I2*": 3.1, "O*": 0.72, "MoO2*": 0.31, "Mo*": 0.28}}}, "r²SCAN+rVV10": {"outcomes": {"50 to 275 °C": "no growth of Mo, with solid MoO2 favoured", "300 to 375 °C": "self-limited growth, with solid MoO2 favoured; the precursor by itself deposits more if its residues can form MoO2", "400 to 450 °C": "self-limited growth; the precursor by itself deposits more if its residues can form MoO2", "475 to 650 °C": "self-limited growth"}, "°C": [100, 150, 200, 250, 300, 350, 400], "Mo in a cycle": [0, 0, 0, 0.01, 0.82, 2.1, 3.6], "Mo from the precursor alone": [0, 0, 0, 0.017, 0, 0, 0], "the same if its residues can form solids": [0, 0, 0, 0.008, 1.2, 6.9, 41], "at_275_°C_where_the_cycles_give_no_growth": {"left_on_each_nm2": {"MoO2I2*": 3.2, "O*": 0.46, "Mo*": 0.22, "MoO2*": 0.15}}}, "optB88-vdW": {"outcomes": {"50 to 200 °C": "no growth of Mo, with solid MoO2 favoured", "225 to 250 °C": "no growth of Mo, with solid MoO2 favoured; the precursor by itself deposits more if its residues can form MoO2", "275 to 450 °C": "self-limited growth, with solid MoO2 favoured; the precursor by itself deposits more if its residues can form MoO2", "475 to 600 °C": "self-limited growth; the precursor by itself deposits more if its residues can form MoO2", "625 to 650 °C": "self-limited growth"}, "°C": [100, 150, 200, 250, 300, 350, 400], "Mo in a cycle": [0, 0, 0, 0.068, 0.31, 1.0, 3.0], "Mo from the precursor alone": [0, 0, 0.015, 0, 0, 0, 0], "the same if its residues can form solids": [0, 0, 0.029, 0.65, 3.8, 29, 180], "at_250_°C_where_the_cycles_give_no_growth": {"left_on_each_nm2": {"MoO2*": 2.3, "MoO2I2*": 1.9, "O*": 1.8, "Mo*": 0.47}}}, "RPBE": {"outcomes": {"50 to 475 °C": "no growth of Mo", "500 to 650 °C": "etching"}, "°C": [100, 150, 200, 250, 300, 350, 400], "Mo in a cycle": [0, 0, 0, 0, 0.027, 0.049, 0.062], "Mo from the precursor alone": [0, 0, 0, 0, 0, -0.012, -0.069], "at_400_°C_where_the_cycles_give_no_growth": {"left_on_each_nm2": {"MoO2*": 2.6, "O*": 2.3, "Mo*": 1.9, "MoO3*": 0.67}, "most_limiting_step": "2 OH* → H2O* + O*, in the dose and purge of H2. Its barrier on the bare face is 0.54 eV. Made ten times faster both ways, it raises the growth a few cycles later from 0.062 to 0.26, the most of 7 tried that pile up no residue. Over the last 20 of 200 more cycles the mean growth is 0.26 with that haste, and 0.062 without."}}, "rev-vdW-DF2, if every adsorbate crowds every other": {"50 to 225 °C": "no growth of Mo, with solid MoO2 favoured", "250 to 400 °C": "no growth of Mo, with solid MoO2 favoured; the precursor by itself deposits more if its residues can form MoO2", "425 to 475 °C": "self-limited growth, with solid MoO2 favoured; the precursor by itself deposits more if its residues can form MoO2", "500 to 650 °C": "self-limited growth; the precursor by itself deposits more if its residues can form MoO2"}, "rev-vdW-DF2, if a metal atom can join or leave the film with one halogen, as at a kink": {"50 to 225 °C": "no growth of Mo, with solid MoO2 favoured", "250 to 350 °C": "self-limited growth, with solid MoO2 favoured; the precursor by itself deposits more if its residues can form MoO2", "375 to 650 °C": "self-limited growth; the precursor by itself deposits more if its residues can form MoO2"}}, "one_simulated_cycle": {"about": "Cycle 23 of rev-vdW-DF2's simulation at 325 °C, on each nm². Only the largest amounts are given.", "doses": [{"dose": "MoO2I2", "gases_given_off_less_taken_up": {"MoO2I2(g)": -1.3, "I2(g)": 1.3}, "left_after_its_purge": {"O*": 3.6, "MoO2*": 2.0, "MoO3*": 1.4, "Mo*": 0.62, "MoO2I2*": 0.36}}, {"dose": "H2", "gases_given_off_less_taken_up": {"H2(g)": -2.5, "H2O(g)": 2.5}, "left_after_its_purge": {"O*": 3.2, "MoO2*": 2.3, "Mo*": 0.62, "MoO3*": 0.48, "MoO2I2*": 0.31, "MoO2I*": 0.062}}]}, "simulated_window_up_to_400_°C": {"rev-vdW-DF2": "none", "r²SCAN+rVV10": "none", "optB88-vdW": "none", "RPBE": "none", "agreement": "No functional has one.", "rev-vdW-DF2, if every adsorbate crowds every other": "none", "rev-vdW-DF2, if the steps whose tops weren't found have no barrier": "none", "rev-vdW-DF2, if a metal atom can join or leave the film with one halogen, as at a kink": "none", "self-limited growth, without the window's other conditions": {"rev-vdW-DF2": "250 to 400 °C", "r²SCAN+rVV10": "300 to 400 °C", "optB88-vdW": "275 to 400 °C", "RPBE": "none"}}}